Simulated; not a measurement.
{"conductor": "W (bcc)", "space_group": "Im-3m (229)", "shape": "a free-standing wire along [110]", "atoms_in_the_bare_cut's_repeat": "W36", "nominal_diameter_nm_at_r²SCAN's_lattice": 1.28, "series": ["The wires of W (bcc) along [110]", "Conductors' bare wires of about 1.25 nm in diameter"], "about": "The ballistic conductance counts the channels that are open along the current, with the atoms at rest. It's the most that this perfect periodic structure could pass, with ideal contacts, and isn't a resistivity: a real line conducts far less once it's longer than a mean free path, and roughness can scatter its surface's states most.", "method": "Plane-wave PAW DFT in VASP, in r²SCAN, PBEsol and RPBE, at 450 eV, with the datasets W_sv, about 11 Å of vacuum and no dipole correction. The structure is r²SCAN's, and in PBEsol and RPBE it's scaled evenly to that method's own bulk volume, without being relaxed again. The self-consistent run, which gives the work function, has a Gaussian smearing of 0.06 eV, and k-points that span 60 Å or more. In its fixed potential we took the bands and their slopes at 45 k-points in r²SCAN, on a mesh that is 3 times as fine near the Fermi level. Our own script then continued each level linearly across its cell of that mesh, found the chemical potential at 300 K, and averaged the number of open channels over the electrons' energies. The bulk's values are calculated likewise, along the same direction. The nominal diameter and cross-section are those of a cylinder that holds the conductor's atoms at the bulk's mean volume for an atom. The excess energy is at 0 K, over as much of the bulk crystal as its atoms make. 1 fΩ m² is 10⁻¹⁵ Ω m², and one quantum is 77.5 µS.", "structure_found_by": "Of the round cuts of about this diameter through the crystal, we took the one that breaks the fewest bonds for its girth, by a count of bonds and not by DFT. It keeps r²SCAN's bulk lattice along its axis, in the shortest repeat. PBEsol relaxed all its atoms, both as cut and from a shaken start with no symmetry. The shaken one ended 0.109 eV lower, and r²SCAN then relaxed that. Longer repeats and other packings weren't searched, so it needn't be the lowest form, and a real wire might reconstruct or break up. r²SCAN's relaxation has 0.1 eV of smearing, and k-points that span 40 Å or more. With those it also tried a start with parallel moments and one with mixed signs. The cell is 0.041 eV lower with moments, so it was relaxed again with them, and the other methods start from those. Each method's final run also started from larger moments, whose state is taken, with no further relaxation, if it's over 3 meV lower. Another magnetic order may be lower still.", "tests": "Our sums gave free electrons' exact conductance within 1% in one, two and three dimensions, but they can miscount at a node or a small gap, usually upwards, unless the mesh there is very fine. Several metals' bulk conductances are within about 1% of those that a second code, our DFT code, gave by another method, and CoSi's and CuAl2's within 3%. A finer mesh moved most tested bulks' by at most about 1%. In six wires, of Cu, Ru, Mo, NiAl, CoSi and NbAs, a cutoff of 600 eV, 5 Å more vacuum or denser k-points in the self-consistent run moved r²SCAN's conductance by at most 1.3%, its excess energy by 0.2% and its work function by 0.09 eV (2%). Two other settings matter more. ", "lab_check": "The conductance hasn't been checked against measurements. The work functions missed our check, on 24 clean faces of ten elements, in films of 1.5 nm or more, against Derry, Kern and Worth's recommended values (as arXiv:1902.07811 quotes them). On average r²SCAN's were 0.28 eV (5.9%) off, PBEsol's 0.20 eV (4.2%) and RPBE's 0.41 eV (8.7%), mostly too low, where our mark was 5%. Their changes between faces were 38 to 43% off, against a mark of 35%, though about 89% had the right sign.", "doubts": ["Some of these results are doubtful; see the notes after them."], "results": {"r²SCAN": {"ballistic_conductance_along": {"[110]": {"in_quanta_of_2e2_over_h": 7.39, "per_area_of_the_cross_section_per_fOhm_m2": 0.447, "the_bulk's_per_fOhm_m2": 0.791, "over_the_bulk's": 0.565, "quanta_with_the_chemical_potential_shifted_by_eV": {"-0.2": 8.76, "-0.1": 8.0, "+0.1": 6.4, "+0.2": 6.33}, "percent_in_the_up_spin": 48, "conductivity_over_the_bulk's_if_all_states_had_one_lifetime": 0.136}}, "density_of_states_at_the_chemical_potential_per_eV_and_atom_of_the_conductor": 0.746, "the_bulk's_density_of_states": 0.37, "work_function_eV": 4.23, "excess_energy_eV_per_atom": 1.229, "excess_energy_per_nominal_surface_J_m2": 3.94, "moments_in_the_atoms'_spheres_muB": {"least": -0.02, "most": 0.1, "sum": 0.76}}, "PBEsol": {"lengths_scaled_by": 0.9949, "ballistic_conductance_along": {"[110]": {"in_quanta_of_2e2_over_h": 8.41, "per_area_of_the_cross_section_per_fOhm_m2": 0.514, "the_bulk's_per_fOhm_m2": 0.907, "over_the_bulk's": 0.567, "quanta_with_the_chemical_potential_shifted_by_eV": {"-0.2": 8.56, "-0.1": 9.13, "+0.1": 6.22, "+0.2": 6.39}, "percent_in_the_up_spin": 46, "conductivity_over_the_bulk's_if_all_states_had_one_lifetime": 0.134}}, "density_of_states_at_the_chemical_potential_per_eV_and_atom_of_the_conductor": 0.882, "the_bulk's_density_of_states": 0.442, "work_function_eV": 4.28, "excess_energy_eV_per_atom": 1.24, "excess_energy_per_nominal_surface_J_m2": 4.01, "moments_in_the_atoms'_spheres_muB": {"least": -0.01, "most": 0.05, "sum": 0.34}}, "RPBE": {"lengths_scaled_by": 1.008, "ballistic_conductance_along": {"[110]": {"in_quanta_of_2e2_over_h": 8.22, "per_area_of_the_cross_section_per_fOhm_m2": 0.489, "the_bulk's_per_fOhm_m2": 0.819, "over_the_bulk's": 0.597, "quanta_with_the_chemical_potential_shifted_by_eV": {"-0.2": 8.68, "-0.1": 8.77, "+0.1": 6.12, "+0.2": 6.35}, "percent_in_the_up_spin": 48, "conductivity_over_the_bulk's_if_all_states_had_one_lifetime": 0.138}}, "density_of_states_at_the_chemical_potential_per_eV_and_atom_of_the_conductor": 0.871, "the_bulk's_density_of_states": 0.428, "work_function_eV": 4.07, "excess_energy_eV_per_atom": 1.097, "excess_energy_per_nominal_surface_J_m2": 3.46, "moments_in_the_atoms'_spheres_muB": {"least": -0.01, "most": 0.07, "sum": 0.44}}}, "agreement_on_the_conductance_per_area": {"[110]": {"range_across_methods_as_percent_of_their_mean": 14, "it_is": "below the bulk's in every method"}}, "inside_the_wire": {"about": "In r²SCAN. The shares of the conductance along [110] weigh each state by its projections on the atoms' spheres, which favour d orbitals.", "a_bond_joins_atoms_of_the_ideal_cut_within_A": 3.3, "percent_of_the_bulk's_bonds_lost": 22, "mean_change_in_a_bond's_length_percent": -1.8, "widest_distance_across_between_nuclei_A": 11.5, "percent_of_atoms_that_lost_a_bond": 67, "percent_of_the_conductance_on_those": 82}, "structure_in_r²SCAN": {"repeat_A": [[4.487, 0.0, 0.0]], "currents'_directions": {"[110]": [1.0, 0.0, 0.0]}, "atoms_A": [["W", -0.003, 4.975, 9.952], ["W", 2.241, 6.545, 9.952], ["W", 2.241, 3.393, 9.965], ["W", 2.241, 4.974, 12.218], ["W", 2.241, 4.961, 7.704], ["W", -0.003, 6.548, 12.217], ["W", -0.003, 6.557, 7.703], ["W", -0.003, 3.43, 12.206], ["W", -0.003, 3.453, 7.705], ["W", -0.003, 8.127, 9.963], ["W", -0.003, 1.799, 9.907], ["W", 2.24, 8.065, 7.703], ["W", 2.24, 8.091, 12.205], ["W", 2.241, 1.84, 12.225], ["W", 2.241, 1.78, 7.732], ["W", 2.24, 9.721, 9.905], ["W", -0.003, 5.011, 14.398], ["W", -0.003, 5.019, 5.526], ["W", 2.24, 6.512, 14.398], ["W", 2.241, 6.498, 5.525], ["W", 2.241, 3.464, 14.347], ["W", 2.241, 3.431, 5.623], ["W", -0.003, 9.682, 12.222], ["W", -0.003, 9.738, 7.73], ["W", 2.241, 0.353, 10.249], ["W", -0.003, 8.059, 14.346], ["W", -0.003, 8.087, 5.622], ["W", -0.003, 0.361, 11.957], ["W", -0.003, 0.44, 7.707], ["W", -0.003, 1.998, 14.225], ["W", -0.003, 1.948, 5.677], ["W", -0.003, 11.167, 10.246], ["W", 2.24, 9.569, 5.674], ["W", 2.24, 9.525, 14.223], ["W", 2.24, 11.078, 7.703], ["W", 2.24, 11.16, 11.954]], "their_moments_muB": [-0.01, 0.0, 0.01, 0.0, -0.01, 0.0, -0.01, 0.0, 0.01, 0.01, -0.02, 0.01, 0.0, 0.0, 0.04, -0.02, 0.02, 0.04, 0.02, 0.04, 0.04, 0.05, 0.0, 0.04, 0.08, 0.04, 0.05, 0.1, 0.01, 0.05, 0.05, 0.08, 0.05, 0.05, 0.01, 0.1]}, "notes_on_the_results": {"doubts": ["It has moments in r²SCAN, unlike the bulk in these runs. r²SCAN tends to overestimate a metal's moments, so they may be too large or spurious."]}, "run_times": ["r²SCAN relaxation of a bulk crystal, in VASP, 2 runs (1 atoms): 13 to 32 s each on 16 vCPUs (AMD EPYC, Intel Xeon).", "r²SCAN bands of a bulk crystal, in VASP (1 atoms): 272 s on 16 vCPUs (AMD EPYC).", "PBEsol relaxation of a bulk crystal, in VASP, 2 runs (1 atoms): 5 to 12 s each on 16 vCPUs (AMD EPYC).", "PBEsol bands of a bulk crystal, in VASP (1 atoms): 67 s on 16 vCPUs (Intel Xeon).", "RPBE relaxation of a bulk crystal, in VASP, 2 runs (1 atoms): 11 to 16 s each on 16 vCPUs (AMD EPYC, Intel Xeon).", "RPBE bands of a bulk crystal, in VASP (1 atoms): 48 s on 16 vCPUs (Intel Xeon).", "PBEsol relaxation of a wire, in VASP, 2 runs (36 atoms): 1,908 to 3,215 s each on 32 vCPUs (AMD EPYC).", "r²SCAN relaxation of a wire, in VASP, 2 runs (36 atoms): 1,597 to 4,647 s each on 32 vCPUs (AMD EPYC).", "r²SCAN single point of a wire, in VASP, 3 runs (36 atoms): 1,156 to 2,091 s each on 32 vCPUs (AMD EPYC).", "r²SCAN bands of a wire, in VASP (36 atoms): 15,886 s on 32 vCPUs (Intel Xeon).", "r²SCAN single point of a bulk crystal, in VASP (1 atoms): 56 s on 16 vCPUs (AMD EPYC).", "PBEsol bands of a wire, in VASP (36 atoms): 5,937 s on 32 vCPUs (AMD EPYC).", "PBEsol single point of a wire, in VASP (36 atoms): 1,279 s on 32 vCPUs (AMD EPYC).", "PBEsol single point of a bulk crystal, in VASP (1 atoms): 30 s on 16 vCPUs (Intel Xeon).", "RPBE bands of a wire, in VASP (36 atoms): 9,552 s on 32 vCPUs (AMD EPYC).", "RPBE single point of a wire, in VASP (36 atoms): 2,317 s on 32 vCPUs (AMD EPYC).", "RPBE single point of a bulk crystal, in VASP (1 atoms): 32 s on 16 vCPUs (AMD EPYC)."]}